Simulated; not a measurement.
{"formula": "Na3CuF6", "space_group": "P2_1/c", "property": "electric field gradients and quadrupole couplings", "method": {"name": "r²SCAN", "program": "dft", "known_error": "In our tests on 74 crystals, none a known magnet or with a U, 83 quadrupole couplings lay typically 10% from the measured ones, but small ones can be far off, and in four salts with nearly degenerate d orbitals Fe's Mössbauer splittings were mostly 1.6 to 3 times too large."}, "notes": ["The gradients are for atoms at rest. Vzz is the tensor's principal value of largest size. A coupling is the size of eQVzz/h, for the isotope's tabulated quadrupole moment Q (Stone, IAEA, INDC(NDS)-0833, 2021). A site's number counts its element's sites in the structure's order.", "The gradients are those of the magnetic state, whose order, uneven filling of the orbitals or slight distortion can give a site a gradient or an asymmetry that the structure's symmetry forbids. Where it makes a site's atoms differ, the largest is given. An NQR line leaves out the hyperfine field of that order, which would split it.", "The remaining notes are on the crystal's structure and ground state.", "r²SCAN can choose the wrong magnetic order, or give one to a crystal that really has none."], "caution": "Some of these results are doubtful; see the notes after them.", "values": {"sites": {"Na1": {"Vzz_1e21_V_per_m2": -0.4, "asymmetry": 0.2, "isotope": "23Na", "quadrupole_coupling_size_MHz": 1.01, "highest_NQR_line_MHz": 0.508}, "Na2": {"Vzz_1e21_V_per_m2": -0.7, "asymmetry": 0.83, "isotope": "23Na", "quadrupole_coupling_size_MHz": 1.75, "highest_NQR_line_MHz": 0.97}, "Cu": {"Vzz_1e21_V_per_m2": 0.37, "asymmetry": 1.0, "isotope": "63Cu", "quadrupole_coupling_size_MHz": 1.95, "highest_NQR_line_MHz": 1.12}, "F1": {"Vzz_1e21_V_per_m2": 12.0, "asymmetry": 0.06}, "F2": {"Vzz_1e21_V_per_m2": 12.3, "asymmetry": 0.07}, "F3": {"Vzz_1e21_V_per_m2": 12.1, "asymmetry": 0.09}}}, "structure": {"cell": {"a": 5.402, "b": 5.675, "c": 9.448, "beta": 124.46}, "sites": [["Na", "2a", 0, 0, 0], ["Na", "4e", 0.2251, 0.0639, 0.7453], ["Cu", "2d", 0.5, 0, 0.5], ["F", "4e", 0.1631, 0.1779, 0.4471], ["F", "4e", 0.2611, 0.7234, 0.4288], ["F", "4e", 0.3925, 0.0534, 0.2741]], "relaxed_in": "r²SCAN", "starting_structure": "a calculated one from the Materials Project"}, "ground_state": {"method": "r²SCAN", "program": "dft", "energy_above_hull_meV_per_atom": 0, "magnetic_order": "ferromagnetic", "kind_of_order_is_decided_in_this_method": false}, "notes_on_the_results": {"notes": ["By Löwdin's projections, Cu's d orbitals hold 8.77 electrons, and dxy + dx²−y² − (dxz + dyz)/2 − dz² is 0.00, with z along the axis of Vzz. These counts move charge from anions to cations, so they compare only between sites with like neighbours, and to about 0.03 electron. A positive imbalance makes Vzz more positive, but uneven p orbitals, which aren't counted, often outweigh it.", "Where the asymmetry is near 1, Vzz's sign and axis say little.", "The remaining notes are on the crystal's structure and ground state.", "The magnetic order is undecided, since the lowest states are too close to rank with confidence.", "The gap depends on the order: in r²SCAN and on the same k-points, another state, with opposed spins and no net moment, has a gap that is 0.07 eV wider.", "Without a U, the gap in r²SCAN of a compound with moments on an open d shell can be several times too narrow."]}, "run_times": {"this_property": ["r²SCAN single point with electric field gradients (20 atoms, 192 k-points, spin-polarised): 27 s on 16 vCPUs (AMD EPYC).", "r²SCAN single point (20 atoms, 192 k-points, spin-polarised): 54 s on 16 vCPUs (Intel Xeon).", "Together these used 22 vCPU-minutes."]}}